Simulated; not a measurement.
{"conductor": "Cu (fcc)", "boundary": "Σ13 (431)[-111] symmetric tilt boundary", "disorientation_deg": 27.8, "guest": "Si", "series": ["The resistance that guests add to the Σ13 (431)[-111] symmetric tilt boundary of Cu (fcc)", "The resistance that Si adds to conductors' grain boundaries"], "method": "Landauer transmission at zero bias between two semi-infinite perfect crystals, from plane-wave PAW DFT in our DFT code, in r²SCAN, PBEsol and LAK (the meta-GGA of Lebeda, Aschebrock and Kümmel), all on one structure. The junction's potential comes from a slab of 138 atoms, with about 15 Å or more of each crystal, k-points that span 38 Å or more, a Gaussian smearing of 0.1 eV and no search for lower electronic states. Each crystal's potential comes from a bulk run of its own. The plane waves fade out smoothly around 450 eV in r²SCAN, 360 eV in PBEsol and 570 eV in LAK. The conductance per area, G, is averaged over the electrons' energies at 300 K, with the atoms at rest, and is summed over 868 inequivalent k-points in r²SCAN, which the program refined. With G₁ and G₂ the perfect crystals' ballistic conductances, the specific resistance is 1/G − (1/G₁ + 1/G₂)/2, a formula that takes the arriving electrons' directions to be randomised. 1 fΩ m² is 10⁻¹⁵ Ω m². Those sizes and methods are of the cell with 3.07 guests per nm². The clean boundary has the same cutoffs, in its own repeat.", "structure_found_by": "The clean boundary is flat, ordered and at 0 K. 692 trials on interatomic potentials, ranked by the learned potential PET-MAD, proposed its forms. r²SCAN relaxed the best in a periodic bicrystal, whose boundaries are about 12 Å apart, and this is the lowest that ended soundly, or the simplest that ties with it. It was then set between two perfect crystals at r²SCAN's lattice, which were held at the offset of that bicrystal's grains, and r²SCAN relaxed the 19 Å between them again, in a slab with about 7 Å or more of each. At 1.02 guests per nm², a learned potential proposed the guest's sites, r²SCAN relaxed 8 of them, and the lowest sound one was taken. Each denser cell starts from that site in a smaller repeat, with no new search, so it needn't be the lowest form at its coverage, and whether it would form wasn't calculated. Every cell was relaxed as a bicrystal with guests at one of its two boundaries, whose grains could part and slide, and then between perfect crystals as the clean one was. The guests are an ordered array, and not a random one. The dilute guest had no moment over 0.1 μB, so no cell has spin.", "tests": "On 15 ordered grain boundaries in 11 conductors, 25 Å of each crystal in the slab changed the resistance by at most 0.5%. Relaxing a region about 10 Å thicker around each of those boundaries changed its resistance by at most 2%. As a second code, SIESTA with TBtrans repeated 200 of our smaller ordered boundaries in PBEsol, on the same structures and by the same formula. Of those, 95 had a guest, and 183 were drawn at random. It gave no result on 2 more. Our DFT code's whole resistance differed from SIESTA's by a median 1.3%, and by at most 20%. In seven null tests, in which the guest was the host's own atom in a shaken supercell, the resistance came within 1.5% of the clean boundary's, and our margin for a real change is twice that. Without the refined run, what the guests add in the main method moved by a median 0.2% of the clean boundary's resistance, and by at most 3%, in 51 cells of 19 cases. A null test at copper's coherent twin was then 3.6% off, so without that run the margin is 7% at a boundary that reflects under a tenth.", "lab_check": "We found no usable measurement of what a known amount of an impurity adds to a boundary's resistance. On elemental metals' clean boundaries this method missed its lab check, as in earlier studies, since real polycrystals resisted up to several times as much.", "the_dilute_site": {"about": "In r²SCAN, PBEsol and RPBE, on r²SCAN's structures, scaled to each method's lattice, at a fixed length and at 0 K. A negative energy favours the boundary over the guest's lowest site in the bulk. In 20 tests, twice the area moved such an energy by about 0.04 eV on average (3 to 6% of the mean size), and by 0.2 eV at most. The lab check above isn't of these energies.", "sort": "in place of Cu", "distance_from_the_boundary's_plane_A": 0.01, "segregation_energy_eV": {"r²SCAN": -0.36, "PBEsol": -0.36, "RPBE": -0.36}}, "by_coverage": [{"guests_per_nm2": 1.02, "guests'_spacing_along_their_rows_and_between_those_A": [9.8, 10.0], "doubts": ["Some of these results are doubtful; see the notes after them."], "results": {"r²SCAN": {"specific_resistance_fOhm_m2": 0.172, "conductance_per_fOhm_m2": 0.9648, "perfect_crystal's_ballistic_conductance_per_fOhm_m2": 1.16, "percent_of_channels_reflected": 16.6, "program's_estimate_of_the_k_sum's_error_in_the_conductance_percent": 0.7}, "PBEsol": {"specific_resistance_fOhm_m2": 0.168, "conductance_per_fOhm_m2": 0.9689, "perfect_crystal's_ballistic_conductance_per_fOhm_m2": 1.16, "percent_of_channels_reflected": 16.3, "program's_estimate_of_the_k_sum's_error_in_the_conductance_percent": 0.7}, "LAK": {"specific_resistance_fOhm_m2": 0.18, "conductance_per_fOhm_m2": 0.9561, "perfect_crystal's_ballistic_conductance_per_fOhm_m2": 1.15, "percent_of_channels_reflected": 17.2, "program's_estimate_of_the_k_sum's_error_in_the_conductance_percent": 0.7}}, "clean_boundary's_specific_resistance_fOhm_m2": {"r²SCAN": 0.141, "PBEsol": 0.141, "LAK": 0.146}, "added_resistance_fOhm_m2": {"r²SCAN": 0.03, "PBEsol": 0.027, "LAK": 0.033}, "added_as_percent_of_the_clean": {"r²SCAN": 21, "PBEsol": 19, "LAK": 23}, "agreement": "All 3 methods with a value have it raise the resistance, by 19% to 23%.", "in_r²SCAN": {"guest's_neighbours_within_1.25_times_its_shortest_bonds_A": {"Cu": [2.25, 2.26, 2.37, 2.38, 2.4, 2.44, 2.47, 2.48, 2.49]}, "widening_over_the_clean_boundary_A": 0.01, "grains'_slide_from_the_start_A": 0.0, "largest_change_in_a_distance_under_3.5_A_from_the_start_A": 0.03, "guest's_Bader_charge_e": 0.22}, "notes_on_the_results": {"doubts": ["In r²SCAN and PBEsol and LAK this cell or the clean one lacks the second, refined self-consistent run, so their difference is less sure."]}}, {"guests_per_nm2": 3.07, "guests'_spacing_along_their_rows_and_between_those_A": [5.7, 5.8], "doubts": ["Some of these results are doubtful; see the notes after them."], "results": {"r²SCAN": {"specific_resistance_fOhm_m2": 0.3, "conductance_per_fOhm_m2": 0.8582, "perfect_crystal's_ballistic_conductance_per_fOhm_m2": 1.16, "percent_of_channels_reflected": 25.7, "program's_estimate_of_the_k_sum's_error_in_the_conductance_percent": 0.5}, "PBEsol": {"specific_resistance_fOhm_m2": 0.288, "conductance_per_fOhm_m2": 0.8673, "perfect_crystal's_ballistic_conductance_per_fOhm_m2": 1.16, "percent_of_channels_reflected": 25.0, "program's_estimate_of_the_k_sum's_error_in_the_conductance_percent": 0.6}, "LAK": {"specific_resistance_fOhm_m2": 0.317, "conductance_per_fOhm_m2": 0.8444, "perfect_crystal's_ballistic_conductance_per_fOhm_m2": 1.15, "percent_of_channels_reflected": 26.8, "program's_estimate_of_the_k_sum's_error_in_the_conductance_percent": 0.5}}, "clean_boundary's_specific_resistance_fOhm_m2": {"r²SCAN": 0.141, "PBEsol": 0.141, "LAK": 0.146}, "added_resistance_fOhm_m2": {"r²SCAN": 0.158, "PBEsol": 0.147, "LAK": 0.17}, "added_as_percent_of_the_clean": {"r²SCAN": 112, "PBEsol": 105, "LAK": 116}, "agreement": "All 3 methods with a value have it raise the resistance, by 105% to 116%.", "in_r²SCAN": {"guest's_neighbours_within_1.25_times_its_shortest_bonds_A": {"Cu": [2.26, 2.26, 2.37, 2.37, 2.4, 2.46, 2.47, 2.47, 2.49]}, "widening_over_the_clean_boundary_A": 0.02, "grains'_slide_from_the_start_A": 0.01, "largest_change_in_a_distance_under_3.5_A_from_the_start_A": 0.1, "guest's_Bader_charge_e": 0.21}, "notes_on_the_results": {"doubts": ["In r²SCAN and PBEsol and LAK this cell or the clean one lacks the second, refined self-consistent run, so their difference is less sure."]}}], "the_boundary": {"about": "In r²SCAN, for the clean boundary in the periodic bicrystal. A bond joins atoms within 3.05 Å. An atom is disturbed if its neighbours lie, as a root mean square, over a tenth of the shortest bond from their places in either grain.", "lattice_constants_A": [3.576, 3.576, 3.576], "energy_J_m2": 0.94, "excess_volume_A3_per_A2": 0.28, "repeat's_area_A2": 32.6, "the_boundary's_plane_is": "a mirror", "disturbed_atoms_per_nm2": 36.8, "net_bonds_missing_per_nm2": 24.5, "shortest_distances_A": {"bicrystal": {"Cu–Cu": 2.29}, "bulk": {"Cu–Cu": 2.53}}}, "structure_at_3.07_guests_per_nm2": {"guest's_place_among_the_atoms_between_counted_from_0": 24, "repeat_in_the_plane_A": [[6.1932, 0.0, 0.0], [2.0644, 5.2632, 0.0]], "lower_crystal": {"fills_the_heights_below_A": 2.949, "vectors_A": [[2.0644, 5.2632, 0.0], [-6.1932, 0.0, 0.0], [-2.0644, 1.417, 0.3506]], "atoms_A": [["Cu", 6.193, 4.557, 5.929]]}, "atoms_between_A": [["Cu", 2.064, 3.747, 3.126], ["Cu", 6.193, 5.162, 3.472], ["Cu", 2.062, 1.32, 3.821], ["Cu", 6.192, 2.736, 4.177], ["Cu", 4.125, 4.156, 4.524], ["Cu", 6.189, 0.308, 4.884], ["Cu", 4.128, 1.725, 5.217], ["Cu", 2.06, 3.142, 5.585], ["Cu", 6.187, 4.554, 5.929], ["Cu", 2.061, 0.72, 6.272], ["Cu", 6.196, 2.131, 6.638], ["Cu", 4.119, 3.546, 6.972], ["Cu", 2.049, 4.96, 7.345], ["Cu", 4.138, 1.123, 7.655], ["Cu", 2.061, 2.532, 8.06], ["Cu", 6.175, 3.937, 8.401], ["Cu", 2.052, 0.112, 8.694], ["Cu", 6.224, 1.513, 9.127], ["Cu", 4.109, 2.922, 9.434], ["Cu", 2.034, 4.355, 9.801], ["Cu", 4.141, 0.569, 10.051], ["Cu", 2.073, 1.909, 10.598], ["Cu", 6.158, 3.239, 10.892], ["Cu", 4.115, 4.743, 11.05], ["Si", 6.242, 5.206, 12.218], ["Cu", 2.065, 3.802, 12.219], ["Cu", 4.124, 2.342, 12.219], ["Cu", 6.405, 1.046, 12.224], ["Cu", 4.117, 4.744, 13.387], ["Cu", 6.16, 3.241, 13.547], ["Cu", 2.075, 1.911, 13.841], ["Cu", 4.145, 0.571, 14.385], ["Cu", 2.037, 4.357, 14.636], ["Cu", 4.112, 2.923, 15.003], ["Cu", 6.227, 1.514, 15.31], ["Cu", 2.055, 0.114, 15.743], ["Cu", 6.178, 3.939, 16.036], ["Cu", 2.064, 2.533, 16.378], ["Cu", 4.142, 1.124, 16.782], ["Cu", 2.053, 4.961, 17.092], ["Cu", 4.122, 3.548, 17.466], ["Cu", 6.199, 2.133, 17.799], ["Cu", 2.064, 0.721, 18.165], ["Cu", 6.19, 4.556, 18.508], ["Cu", 2.063, 3.143, 18.853], ["Cu", 4.131, 1.727, 19.22], ["Cu", 6.193, 0.31, 19.554], ["Cu", 4.129, 4.158, 19.913], ["Cu", 6.195, 2.737, 20.26], ["Cu", 2.065, 1.321, 20.616], ["Cu", 6.196, 5.164, 20.966], ["Cu", 2.067, 3.749, 21.311]], "upper_crystal": {"fills_the_heights_above_A": 21.489, "vectors_A": [[-2.0644, -5.2632, 0.0], [6.1932, 0.0, 0.0], [2.0644, -1.417, 0.3506]], "atoms_A": [["Cu", 2.068, 0.712, 18.158]]}}, "run_times": ["r²SCAN relaxation between two leads, in our DFT code (92 atoms): 11 s on one H200.", "r²SCAN relaxation of a bicrystal and its third vector, in our DFT code (204 atoms): 165 s on 32 vCPUs (AMD EPYC).", "r²SCAN relaxation of a bicrystal and its third vector, in our DFT code (204 atoms): 11 s on one H100.", "r²SCAN relaxation between two leads, in our DFT code (276 atoms): 31 s on one H100.", "r²SCAN transmission in our DFT code, 2 runs (138 to 414 atoms): 122 to 617 s each on one H100.", "PBEsol transmission in our DFT code, 2 runs (138 to 414 atoms): 117 to 634 s each on one H100.", "LAK transmission in our DFT code, 2 runs (138 to 414 atoms): 140 to 781 s each on one H100.", "r²SCAN transmission in our DFT code (138 atoms): 2,221 s on 32 vCPUs (Intel Xeon).", "PBEsol transmission in our DFT code (138 atoms): 1,361 s on 32 vCPUs (AMD EPYC).", "LAK transmission in our DFT code (138 atoms): 2,374 s on 32 vCPUs (AMD EPYC).", "r²SCAN relaxation of a bicrystal and its third vector, in our DFT code, 2 runs (68 atoms): 134 to 138 s each on 16 vCPUs (AMD EPYC, Intel Xeon).", "r²SCAN relaxation between two leads, in our DFT code (92 atoms): 125 s on 32 vCPUs (AMD EPYC 9755)."]}